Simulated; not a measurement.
{"material": "Li(110) on Mo₂C(101) (ζ-Fe₂N structure)", "family": "metal films on conducting carbides and nitrides", "design": {"metal": "Li(110)", "substrate": "Mo2C(101)"}, "interface": "Li(110) on Mo₂C(101) (ζ-Fe₂N structure)", "metal_structure": "bcc", "model": "A clean film on a clean face, at 0 K. It is strained to a common cell with at least six of its atoms to a layer, and never to a smaller one or a multiple of that, even where the two lattices match, so it usually meets the face at many different sites. The work of adhesion is the work to part them, or twice the metal's surface energy if that is less. The contact angle follows from it by the Young–Dupré equation.", "method": "r²SCAN+rVV10 with PAW, in the DFT code. The learned potential PET-MAD searched for the face's reconstruction and the film's placing, and DFT relaxed the lowest that it found, with the ceramic's lower half held and the film's outer layers rigid. There is no dipole correction. The search had left different reconstructions on the slab's top and its underside, and the film was laid on each. The first is the top's, and the second is the underside's, copied to the top. The work is counted from the more stable interface, which is the second, to the lower of the two bare slabs and of the two free films. The structures, the distances and the work before the sides relax are that interface's. The ceramic's surface energy is that of a slab with the lower of those two reconstructions on both sides, by r²SCAN+rVV10, with its own PAW datasets and a smooth cutoff centred on 450 eV. Each material's crystal, the ceramic's surface energy and the metal's were calculated once beforehand, and aren't among this design's timed runs. The crystals are from the DFT code, and a surface energy whose method isn't given above is from the DFT code.", "check_against_measurements": {"summary": "The work of adhesion was compared with published wetting, mostly read at second hand (Samsonov 1980, Xiao 1996, Nicholas 1998, Frage 2002, and others). Nearly all is of liquid drops, whose works were divided by 0.78, the median ratio of the liquids' measured tensions to the calculated surface energies. Only six pairs on these crystals were scored, too few for a verdict. Changes between Ag, Cu, Co and Ni on TiN were 0.89 J/m² off, against 1.68 for predicting none. The one change of substrate was 2.7 J/m² off, against a single doubtful angle for Co on ZrN, so the least change is supported only for a change of metal. On TiN and TiC, Ag, Cu, Co and Sn came out 0.5 to 1.2 J/m² too high. Pairs that reacted in the laboratory or were disputed were left out, though some are allowed here, such as Co on TiC. The angle was not scored, and the height is unchecked. Those six are all on the rock salt structure. Two that were found later, Cu on Mo₂C and Ag on Ti₂SnC, were missed by 0.1 and 0.2 J/m². The second was calculated to wet fully, so its value is just twice silver's surface energy. The other structures are unchecked, as are films of Sb, Bi and compounds.", "properties": {"work of adhesion": {"bar": "missed, with an error in a change of 1.30 J/m² where at most 0.45 was allowed, on 4 independent changes where 8 were needed", "least_change_taken_as_resolved": "1.5 J/m²"}}}, "caution": "Some of these results are doubtful; see the notes after them.", "work_of_adhesion_J_per_m2": 1.1, "work_to_part_J_per_m2": 2.43, "work_to_part_before_sides_relax_J_per_m2": 2.88, "work_to_part_by_PET_MAD_J_per_m2": 2.18, "given_back_as_sides_relax_J_per_m2": {"film": 0.35, "ceramic": 0.1}, "contact_angle_degrees": 0, "metal_surface_energy_J_per_m2": 0.55, "ceramic_surface_energy_mean_of_both_faces_J_per_m2": 3.02, "first_layer_above_highest_ceramic_atom_angstrom": 1.68, "first_layer_to_nearest_ceramic_atom": {"Li–Mo": {"least_angstrom": 2.78, "mean_angstrom": 2.9, "film_atoms": 10, "film_atoms_near_the_least": 10, "near_means_within_angstrom": 0.35}, "Li–C": {"least_angstrom": 2.02, "mean_angstrom": 2.29, "film_atoms": 10, "film_atoms_near_the_least": 8, "near_means_within_angstrom": 0.35}}, "in_the_top_angstrom_of_a_cell_of_the_bare_face": "4 Mo and 3 C, for the reconstruction under the film", "area_angstrom2": 84.8, "film_principal_strains": [0.0336, -0.0387], "angle_as_laid_between_film_shortest_in_plane_bond_and_face_shortest_repeat_degrees": 0.0, "k_mesh": [4, 2, 1], "crystals": ["Mo₂C is indexed in Pbcn, with a = 4.718 Å, b = 6.040 Å, c = 5.197 Å, as DFT relaxed it. It started from the Materials Project's entry mp-1552, which PET-MAD relaxed first."], "structure_relaxed_by_PET_MAD": {"cell_angstrom": [[0.0, 6.04, 0.0], [-14.039, 0.0, 0.0], [0.0, 0.0, 29.328]], "elements": ["Mo", "Mo", "Mo", "Mo", "C", "C", "C", "C", "Mo", "Mo", "Mo", "Mo", "Mo", "Mo", "Mo", "Mo", "C", "C", "C", "C", "Mo", "Mo", "Mo", "Mo", "Mo", "Mo", "Mo", "Mo", "C", "C", "C", "C", "Mo", "Mo", "Mo", "Mo", "Mo", "Mo", "Mo", "Mo", "C", "C", "C", "C", "Mo", "Mo", "Mo", "Mo", "Mo", "Mo", "Mo", "Mo", "C", "C", "C", "C", "Mo", "Mo", "Mo", "Mo", "Mo", "Mo", "Mo", "Mo", "C", "C", "C", "C", "Mo", "Mo", "Mo", "Mo", "Li", "Li", "Li", "Li", "Li", "Li", "Li", "Li", "Li", "Li", "Li", "Li", "Li", "Li", "Li", "Li", "Li", "Li", "Li", "Li", "Li", "Li", "Li", "Li", "Li", "Li", "Li", "Li", "Li", "Li", "Li", "Li", "Li", "Li", "Li", "Li", "Li", "Li", "Li", "Li"], "positions_angstrom": [[-6.094, 3.778, 5.5], [-13.114, 3.778, 5.5], [-6.236, 0.759, 5.655], [-13.255, 0.759, 5.655], [-1.283, 0.702, 5.688], [-8.303, 0.702, 5.688], [-4.729, 2.273, 5.515], [-11.748, 2.273, 5.515], [-3.352, 0.756, 6.053], [-10.371, 0.756, 6.053], [-3.399, 3.776, 6.266], [-10.419, 3.776, 6.266], [-1.224, 2.31, 7.119], [-8.244, 2.31, 7.119], [-1.192, 5.34, 7.238], [-8.212, 5.34, 7.238], [-4.725, 5.299, 5.513], [-11.745, 5.299, 5.513], [-6.771, 3.784, 7.381], [-13.79, 3.784, 7.381], [-5.303, 5.31, 7.677], [-12.323, 5.31, 7.677], [-5.309, 2.242, 7.677], [-12.329, 2.242, 7.677], [-3.107, 3.813, 8.815], [-10.127, 3.813, 8.815], [-3.076, 0.716, 8.804], [-10.096, 0.716, 8.804], [-5.149, 0.739, 9.147], [-12.168, 0.739, 9.147], [-1.639, 2.281, 9.147], [-8.659, 2.281, 9.147], [-0.207, 0.736, 9.407], [-7.227, 0.736, 9.407], [-0.174, 3.756, 9.443], [-7.194, 3.756, 9.443], [-4.994, 2.293, 10.574], [-12.012, 2.285, 10.583], [-4.974, 5.319, 10.616], [-11.99, 5.315, 10.614], [-0.062, 5.288, 10.86], [-7.085, 5.292, 10.866], [-3.549, 3.782, 10.908], [-10.568, 3.778, 10.908], [-2.142, 5.322, 11.24], [-9.167, 5.32, 11.248], [-2.114, 2.255, 11.2], [-9.133, 2.255, 11.206], [-6.902, 3.802, 12.332], [-13.919, 3.793, 12.32], [-6.918, 0.763, 12.324], [-13.919, 0.753, 12.316], [-0.433, 0.758, 14.426], [-7.473, 0.728, 14.454], [-5.462, 2.269, 12.639], [-12.48, 2.262, 12.657], [-4.03, 0.732, 12.867], [-11.045, 0.73, 12.901], [-3.99, 3.743, 12.941], [-11.021, 3.747, 12.938], [-1.786, 2.281, 13.824], [-8.833, 2.258, 13.845], [-1.837, 5.302, 13.956], [-8.872, 5.284, 13.975], [-3.868, 5.33, 14.373], [-10.898, 5.29, 14.398], [-0.428, 3.786, 14.431], [-7.466, 3.762, 14.452], [-5.94, 5.268, 14.492], [-12.962, 5.291, 14.519], [-6.07, 2.228, 14.582], [-13.072, 2.26, 14.595], [-10.806, 3.762, 15.799], [-8.033, 4.076, 16.403], [-10.821, 0.762, 15.787], [-8.103, 1.054, 16.394], [-5.665, 3.236, 17.084], [-3.608, 3.89, 15.779], [-5.678, 6.266, 17.038], [-3.636, 0.915, 15.658], [-14.865, 3.716, 16.409], [-14.888, 6.707, 16.404], [-12.564, 5.187, 17.792], [-9.615, 5.866, 18.798], [-12.539, 2.175, 17.777], [-9.62, 2.837, 18.749], [-6.845, 4.618, 19.148], [-3.672, 5.254, 18.802], [-6.845, 1.597, 19.105], [-3.622, 2.223, 18.682], [-1.041, 3.816, 19.111], [-1.014, 0.789, 19.103], [-11.082, 3.837, 21.371], [-8.274, 5.045, 21.371], [-11.082, 0.817, 21.371], [-8.274, 2.025, 21.371], [-5.466, 3.233, 21.371], [-2.658, 4.441, 21.371], [-5.466, 6.253, 21.371], [-2.658, 1.421, 21.371], [-13.89, 2.629, 21.371], [-13.89, 5.649, 21.371], [-12.486, 4.743, 23.828], [-9.678, 5.951, 23.828], [-12.486, 1.723, 23.828], [-9.678, 2.931, 23.828], [-6.87, 4.139, 23.828], [-4.062, 5.347, 23.828], [-6.87, 1.119, 23.828], [-4.062, 2.327, 23.828], [-1.254, 3.535, 23.828], [-1.254, 0.515, 23.828]]}, "structure_relaxed_by_DFT": {"cell_angstrom": [[0.0, 6.04, 0.0], [-14.039, 0.0, 0.0], [0.0, 0.0, 29.328]], "elements": ["Mo", "Mo", "Mo", "Mo", "C", "C", "C", "C", "Mo", "Mo", "Mo", "Mo", "Mo", "Mo", "Mo", "Mo", "C", "C", "C", "C", "Mo", "Mo", "Mo", "Mo", "Mo", "Mo", "Mo", "Mo", "C", "C", "C", "C", "Mo", "Mo", "Mo", "Mo", "Mo", "Mo", "Mo", "Mo", "C", "C", "C", "C", "Mo", "Mo", "Mo", "Mo", "Mo", "Mo", "Mo", "Mo", "C", "C", "C", "C", "Mo", "Mo", "Mo", "Mo", "Mo", "Mo", "Mo", "Mo", "C", "C", "C", "C", "Mo", "Mo", "Mo", "Mo", "Li", "Li", "Li", "Li", "Li", "Li", "Li", "Li", "Li", "Li", "Li", "Li", "Li", "Li", "Li", "Li", "Li", "Li", "Li", "Li", "Li", "Li", "Li", "Li", "Li", "Li", "Li", "Li", "Li", "Li", "Li", "Li", "Li", "Li", "Li", "Li", "Li", "Li", "Li", "Li"], "positions_angstrom": [[-6.094, 3.778, 5.5], [-13.114, 3.778, 5.5], [-6.236, 0.759, 5.655], [-13.255, 0.759, 5.655], [-1.283, 0.702, 5.688], [-8.303, 0.702, 5.688], [-4.729, 2.273, 5.515], [-11.748, 2.273, 5.515], [-3.352, 0.756, 6.053], [-10.371, 0.756, 6.053], [-3.399, 3.776, 6.266], [-10.419, 3.776, 6.266], [-1.224, 2.31, 7.119], [-8.244, 2.31, 7.119], [-1.192, 5.34, 7.238], [-8.212, 5.34, 7.238], [-4.725, 5.299, 5.513], [-11.745, 5.299, 5.513], [-6.771, 3.784, 7.381], [-13.79, 3.784, 7.381], [-5.303, 5.31, 7.677], [-12.323, 5.31, 7.677], [-5.309, 2.242, 7.677], [-12.329, 2.242, 7.677], [-3.107, 3.813, 8.815], [-10.127, 3.813, 8.815], [-3.076, 0.716, 8.804], [-10.096, 0.716, 8.804], [-5.149, 0.739, 9.147], [-12.168, 0.739, 9.147], [-1.639, 2.281, 9.147], [-8.659, 2.281, 9.147], [-0.207, 0.736, 9.407], [-7.227, 0.736, 9.407], [-0.174, 3.756, 9.443], [-7.194, 3.756, 9.443], [-5.032, 2.318, 10.572], [-12.048, 2.308, 10.578], [-4.981, 5.322, 10.625], [-11.996, 5.322, 10.622], [-0.066, 5.294, 10.863], [-7.091, 5.292, 10.868], [-3.547, 3.765, 10.907], [-10.564, 3.762, 10.905], [-2.138, 5.325, 11.207], [-9.165, 5.327, 11.222], [-2.084, 2.232, 11.222], [-9.1, 2.23, 11.228], [-6.932, 3.78, 12.311], [-13.939, 3.789, 12.308], [-6.952, 0.761, 12.318], [-13.952, 0.761, 12.312], [-0.467, 0.768, 14.412], [-7.489, 0.75, 14.442], [-5.494, 2.261, 12.642], [-12.504, 2.263, 12.656], [-4.06, 0.708, 12.79], [-11.074, 0.709, 12.821], [-4.019, 3.731, 12.924], [-11.038, 3.737, 12.921], [-1.858, 2.288, 13.82], [-8.897, 2.266, 13.848], [-1.852, 5.306, 13.931], [-8.879, 5.293, 13.957], [-3.908, 5.364, 14.364], [-10.935, 5.327, 14.385], [-0.473, 3.773, 14.417], [-7.499, 3.75, 14.426], [-5.979, 5.26, 14.483], [-13.004, 5.284, 14.484], [-6.102, 2.245, 14.592], [-13.12, 2.268, 14.586], [-10.794, 3.819, 15.795], [-8.042, 3.937, 16.402], [-10.824, 0.785, 15.771], [-8.104, 0.916, 16.406], [-5.625, 3.316, 17.124], [-3.576, 3.929, 15.763], [-5.637, 6.337, 17.027], [-3.611, 0.909, 15.648], [-14.888, 3.741, 16.404], [-14.898, 6.737, 16.399], [-12.548, 5.178, 17.846], [-9.627, 5.862, 18.804], [-12.528, 2.162, 17.873], [-9.626, 2.841, 18.749], [-6.857, 4.68, 19.109], [-3.691, 5.295, 18.862], [-6.828, 1.637, 19.094], [-3.605, 2.251, 18.666], [-1.024, 3.832, 19.09], [-1.004, 0.794, 19.094], [-11.074, 3.828, 21.356], [-8.266, 5.036, 21.356], [-11.074, 0.808, 21.356], [-8.266, 2.016, 21.356], [-5.458, 3.224, 21.356], [-2.651, 4.432, 21.356], [-5.458, 6.244, 21.356], [-2.651, 1.412, 21.356], [-13.882, 2.62, 21.356], [-13.882, 5.64, 21.356], [-12.478, 4.734, 23.813], [-9.67, 5.942, 23.813], [-12.478, 1.714, 23.813], [-9.67, 2.922, 23.813], [-6.862, 4.13, 23.813], [-4.055, 5.338, 23.813], [-6.862, 1.11, 23.813], [-4.055, 2.318, 23.813], [-1.247, 3.526, 23.813], [-1.247, 0.506, 23.813]]}, "work_of_adhesion_is_capped": "The calculated work to part is larger than the metal's own work of cohesion, so the work of adhesion is the latter. The work to part is the interface's, and a margin of under about 0.1 J/m² doesn't settle which would break first.", "notes_on_the_results": {"warnings": ["The first layer's atoms have moved sideways against one another by 0.9 Å in rms, so that layer has turned or rearranged under the rest of the film, and the results are for that structure. In PET-MAD this placing takes 2.18 J/m² to part, against a median of 2.18 for all 16.", "The face's reconstructions come from short searches, so the film or the bare face may prefer yet another."]}, "run_times": ["search of a film's placings with PET-MAD (112 atoms): 135 s on 16 vCPUs (AMD EPYC).", "r²SCAN+rVV10 relaxation of a slab, 5 runs (40 to 112 atoms): 37 to 230 s each on 16 vCPUs (AMD EPYC, Intel Xeon).", "r²SCAN+rVV10 single point of a bare slab, 2 runs (72 atoms): 41 to 49 s each on 16 vCPUs (Intel Xeon).", "r²SCAN+rVV10 single point of a bare film in the DFT code, 2 runs (40 atoms): 19 to 38 s each on 16 vCPUs (Intel Xeon).", "r²SCAN+rVV10 single point of a joined cell, 2 runs (112 atoms): 50 to 54 s each on 16 vCPUs (AMD EPYC, Intel Xeon).", "search of a film's placings with PET-MAD (112 atoms): 65 s on 16 vCPUs (Intel Xeon).", "r²SCAN+rVV10 relaxation of a joined cell (112 atoms): 200 s on 16 vCPUs (Intel Xeon).", "r²SCAN+rVV10 relaxation of a bare slab, 2 runs (72 atoms): 130 to 228 s each on 16 vCPUs (Intel Xeon).", "r²SCAN+rVV10 relaxation of a bare film in the DFT code, 2 runs (40 atoms): 46 to 224 s each on 16 vCPUs (Intel Xeon)."]}